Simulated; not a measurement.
{"material": "amorphous Si₇₀B₃₀ oxynitride with 31% N", "nominal_atomic_percent": {"B": 11.53, "N": 19.08, "O": 42.48, "Si": 26.91}, "how_its_cells_were_made": "The learned potential PET-MAD-S 1.6 cooled 6 melts of about 102 atoms (starting temperature 4100 to 4500 K) at 110 to 120 K/ps, with its pressure corrected to DFT's, to 45% of their starting temperature, and then to 300 K in a few ps. VASP, in r²SCAN+rVV10 without spin, then relaxed each glass's atoms and volume at 0 K. Springs kept the hot anions from pairing. So fast a quench leaves more disorder than a real glass has, and the composition may really crystallise or unmix.", "caution": "Some of these results are doubtful; see the notes after them.", "cell": "Number 2 of 6. One cell's values scatter about the glass's.", "atoms_in_the_cell": {"B": 12, "N": 20, "O": 44, "Si": 28}, "structure": {"method": "A learned potential's quench, last relaxed in r²SCAN+rVV10 by our DFT code.", "cubic_cell_side_angstrom": 10.978, "positions_angstrom": {"B": [[3.05, 3.92, 9.16], [9.89, 7.51, 0.26], [4.05, 10.62, 8.24], [8.04, 8.06, 7.74], [7.4, 10.42, 0.89], [0.93, 8.54, 1.2], [9.66, 3.51, 0.26], [1.64, 1.92, 9.27], [0.02, 5.92, 5.1], [0.45, 2.58, 7.2], [10.6, 3.85, 2.58], [2.21, 3.45, 2.41]], "N": [[8.53, 4.12, 10.59], [8.6, 6.94, 0.44], [2.02, 7.42, 7.92], [0.62, 2.33, 8.45], [7.21, 7.45, 8.86], [1.68, 9.01, 10.96], [4.98, 2.51, 0.3], [0.93, 9.06, 2.6], [10.32, 6.79, 4.2], [10.0, 4.39, 1.37], [0.2, 2.46, 5.85], [4.98, 0.7, 8.73], [8.36, 2.78, 5.69], [4.62, 4.91, 1.7], [5.95, 6.81, 10.92], [3.03, 9.96, 9.04], [8.25, 7.67, 6.42], [10.83, 7.56, 1.31], [9.35, 8.97, 3.92], [2.95, 2.46, 9.38]], "O": [[4.13, 9.05, 3.15], [10.22, 2.32, 10.92], [8.7, 9.26, 8.24], [7.2, 9.41, 10.95], [8.24, 4.12, 7.87], [5.33, 7.37, 4.99], [6.84, 0.7, 0.78], [2.45, 3.44, 1.07], [3.26, 3.26, 3.28], [7.23, 0.58, 6.96], [2.41, 8.76, 5.59], [3.88, 5.83, 6.33], [1.25, 6.27, 5.63], [5.99, 2.81, 7.01], [7.23, 5.16, 1.82], [0.39, 0.43, 4.02], [7.97, 0.43, 4.32], [0.95, 3.63, 2.89], [4.08, 10.35, 6.91], [1.51, 0.13, 6.37], [7.12, 2.18, 9.21], [10.86, 8.42, 6.2], [10.31, 4.89, 5.69], [9.75, 3.43, 3.57], [9.81, 10.77, 10.11], [10.96, 0.37, 1.47], [2.58, 4.66, 8.13], [1.32, 0.8, 10.26], [4.98, 0.45, 2.44], [8.22, 10.18, 1.94], [6.61, 9.35, 3.88], [3.42, 0.1, 4.59], [10.16, 8.11, 10.04], [5.14, 4.78, 4.3], [9.74, 0.34, 6.15], [0.48, 9.53, 8.49], [6.59, 5.22, 6.23], [5.87, 7.25, 2.49], [6.22, 4.72, 9.27], [4.49, 6.66, 8.63], [3.73, 0.34, 0.1], [3.68, 4.63, 10.14], [2.44, 0.11, 2.25], [5.9, 2.74, 2.76]], "Si": [[3.95, 3.88, 0.55], [4.77, 3.88, 3.08], [2.84, 10.3, 5.87], [9.87, 3.43, 5.18], [10.53, 8.03, 3.02], [0.23, 0.73, 5.59], [6.31, 1.49, 7.95], [5.94, 6.33, 9.27], [1.34, 7.76, 6.31], [9.47, 7.98, 5.38], [8.55, 5.28, 0.91], [4.28, 1.53, 10.08], [8.05, 9.98, 3.55], [5.47, 8.25, 3.65], [7.55, 3.77, 9.29], [5.73, 1.6, 1.59], [5.88, 6.04, 1.45], [3.77, 10.64, 3.09], [1.8, 8.74, 9.01], [2.5, 10.46, 10.59], [0.9, 10.73, 2.66], [9.97, 9.44, 9.15], [7.26, 3.79, 6.6], [10.71, 0.82, 10.94], [3.23, 6.14, 7.77], [5.26, 5.84, 5.5], [7.33, 7.81, 10.57], [8.28, 1.03, 5.79]]}}, "density": {"method": "The volume that VASP's r²SCAN+rVV10 gave after the learned potential's quench.", "known_error": "It was 4% from the measured density (root mean square) in 45 oxide glasses and dense films.", "g_per_cm3": 2.38}, "thermal_conductivity": {"method": "Calculated by the harmonic theory of Allen and Feldman, in r²SCAN+rVV10 without spin, by our plane-wave PAW DFT code. That relaxed the cell's atoms again at its volume, to 0.003 eV/Å, and found its force constants by perturbation theory, at 500 eV and Γ. They were interpolated to 4×4×4 wavevectors, with the long-ranged forces of the Born charges. A mode's diffusivity sums its couplings to the others by the heat flux, and we gave that sum's delta function a Gaussian's standard deviation of 1.7 meV, which is four spacings of the lower half of the modes. The modes have Bose–Einstein statistics, and the structure is frozen at every temperature. Anharmonicity, the long free paths of sound waves, any electrons' heat and a film's interfaces are left out.", "known_error": "It usually reads low, and it failed its check on films. For about 55 bulk oxide glasses at room temperature, it gave a median 0.8 of the measured value, and 0.65 to 1.1 for eight in ten. About a quarter of those were measured as diffusivities, which we multiplied by our own heat capacities. For 19 oxide and nitride films the median was 0.8 too, but that range was 0.5 to 1.6, and it predicted the changes between one laboratory's films no better than assuming none. In–Zn and In–Ga–Zn oxides read 0.45 to 0.75, and no oxide of Hf or Zr could be checked. Other temperatures are nearly unchecked, and the cold values can be much lower still, as Si₃N₄'s was at 100 K.", "at_300_k_w_per_m_k": 0.958, "along_x_y_and_z_at_300_k_w_per_m_k": [0.864, 0.964, 1.05], "by_temperature_w_per_m_k": {"100 K": 0.429, "150 K": 0.62, "200 K": 0.764, "250 K": 0.873, "300 K": 0.958, "400 K": 1.08, "500 K": 1.15, "600 K": 1.21}}, "dielectric_response": {"method": "Perturbation theory in r²SCAN+rVV10 by our DFT code, on a shifted 2×2×2 mesh, with the ions' part from the harmonic modes at Γ. One soft mode can dominate that part in a cell.", "known_error": "These weren't themselves checked against measurements. In 356 oxide cells both constants were a median 2% above those of a method in VASP, whose static constant erred by about 25% against measured oxides. That one was 1.6 to 1.8 times too high for five of nine films with much La or Zr, and only 0.4 to 0.6 of the four highest measured constants, those of Nb₂O₅, SrTa₂O₆, LaLuO₃ and a bismuth borate.", "electronic_dielectric_constant": 2.67, "static_dielectric_constant": 4.79, "mean_born_charges_e": {"B": 2.17, "N": -2.02, "O": -1.72, "Si": 3.22}}, "notes_on_the_results": {"caution": ["In this cell, as last relaxed in r²SCAN+rVV10 by our DFT code, boron has only two neighbours within 2 Å at 1 of 12 sites. The learned potential's fast quench often leaves such atoms, which a real glass needn't have. In r²SCAN+rVV10, cells with them typically have a harmonic mode at 1,800 to 2,100 cm⁻¹, which cells without them lack."]}, "run_times": ["r²SCAN+rVV10 relaxation, perturbation theory with a field and Allen–Feldman sums in our DFT code (104 atoms): 405 s on 16 vCPUs (AMD EPYC)."]}